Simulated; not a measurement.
{"fragment": "SiH3CH3", "formula": "SiCH6", "face": "δ-Ni₂Si(100)", "about": "Part of a network of reactions for the thermal atomic layer deposition of Ni2Si on itself. The slab was cut from the crystal at rev-vdW-DF2's lattice (a = 5.016, b = 3.715, c = 7.040 Å), and is 6.9 Å thick, with its lowest 44% of atoms held and Ni outermost. In rev-vdW-DF2 it had the lowest surface energy, by only 1 to 3%, of 57 endings of 9 low-index faces that aren't polar, each in its smallest cell, at chemical potentials midway between those of the film's equilibria with its two neighbouring solids. In rev-vdW-DF2's tests of this slab with Cl, CO and an adatom, a finer k-mesh than the energies' moved an energy of adsorption by up to 0.007 eV (0.5%), a wider cell (where the site was the same) by 0.009 eV (0.7%), and more held layers by 0.07 eV (5.0%), where the percentages are of those energies' mean size. The film is taken to be this form of the crystal, though it may grow in another, or be amorphous.", "method": "Plane-wave PAW DFT. rev-vdW-DF2 made the structures and vibrations, from starts that learned potentials proposed, and r²SCAN+rVV10, optB88-vdW and RPBE are single points on those structures. optB88-vdW is close kin to rev-vdW-DF2, so their agreement shows little, and RPBE has no dispersion, so it binds large fragments too weakly. A star marks what is adsorbed. Each fragment is alone in its cell on a clean face, where a film that grows is crowded and rough. Energies are electronic, with no zero-point energy unless they say so. The slab is Ni48Si24, with its lowest 32 atoms held, in a cell of 1.05 nm² by 25 Å, with a dipole correction. Its k-mesh is 2×2 shifted for structures and 3×3 for energies, which are extrapolated from a Gaussian smearing of 0.2 eV. Each energy had a search for lower electronic states. rev-vdW-DF2's also tested for a magnet, and the other methods have spin only where it found one. Free molecules and solids were relaxed in rev-vdW-DF2 too, in cells and meshes of their own, and each method has one cutoff for them and the slab. Atoms count as bonded within 1.22 times the sum of their covalent radii plus 0.1 Å, and hollows of different stacking aren't told apart. Wavenumbers are with the slab held still, so by the reduced mass the stretch of a bond to one of its atoms is too low, by up to about half where that atom is much the lighter.", "search": "The learned potential PET-MAD relaxed 40 starts, which were made by bringing the free molecule down onto the face, and as that could put its centre on the slab, 24 more that were docked. It then tried 16 changes to the lowest. Another learned potential relaxed 96 more starts. DFT relaxed 3 of the proposed structures.", "known_errors": ["Against 9 binding energies of H, O and small molecules on Ru, Rh and Ir, derived from measurements, the mean absolute error was 0.33 eV (29% of the mean size) in rev-vdW-DF2, 0.49 (43%) in r²SCAN+rVV10, 0.33 (29%) in optB88-vdW and 0.29 (25%) in RPBE. In rev-vdW-DF2, all of them were too strong. RPBE's error is mostly that of NH₃ and two alkanes, which it binds too weakly or not at all. In rev-vdW-DF2, 7 differences between them of over 0.2 eV (0.61 on average) were 25% off, and 100% had the right sign. So rev-vdW-DF2 missed our pass mark (0.2 eV and 25%, with differences under 50% off and 85% right in sign). Trends between faces are barely tested. No measured case had a halogen, a precursor or a large ligand, or was on Mo or a compound.", "A random 75 early fragments were searched again, about three times as hard and from another seed. In rev-vdW-DF2 that found a state over 0.1 eV lower (3% of a mean formation energy) in 6 of them, by at most 0.8 eV. The larger ones among them had had about 50 to 65 starts on PET-MAD, where later ones have 112."], "first_starts_that_became_something_else_on_PET-MAD": {"SiH2CH3* + H*": 7}, "adsorption_energy_eV": {"reaction": "SiH3CH3(g) → SiH3CH3*", "rev-vdW-DF2": -1.8, "r²SCAN+rVV10": -2.1, "optB88-vdW": -1.67, "RPBE": -1.05, "range": "1.05 eV, 63% of their mean size (0.43 eV without RPBE)", "signs": "agree"}, "formation_energy_eV": {"reaction": "CH4(g) + SiH4(g) → SiH3CH3* + H2(g)", "rev-vdW-DF2": -1.55, "r²SCAN+rVV10": -1.84, "optB88-vdW": -1.43, "RPBE": -0.73, "range": "1.11 eV, 80% of their mean size (0.41 eV without RPBE)", "signs": "agree"}, "desorption": {"about": "Whole, by detailed balance with an ideal gas, assuming that every collision sticks with no barrier, on 15 sites a nm². It may react sooner. The adsorbate's atoms vibrate harmonically on a rigid slab, with imaginary modes and those under 50 cm⁻¹ raised to that, which understates the entropy of what is loosely bound.", "°C": [200, 300, 400], "rev-vdW-DF2_zero_point_change_on_adsorbing_eV": -0.01, "free_energy_of_adsorption_at_10_Pa_eV": {"rev-vdW-DF2": [-0.6, -0.36, -0.12], "r²SCAN+rVV10": [-0.9, -0.66, -0.42], "optB88-vdW": [-0.47, -0.23, 0.01], "RPBE": [0.15, 0.39, 0.63]}, "log10_rate_constant_per_s": {"rev-vdW-DF2": [-2.3, 0.9, 3.1], "r²SCAN+rVV10": [-5.6, -1.8, 0.9], "optB88-vdW": [-1.0, 2.0, 4.1], "RPBE": [5.6, 7.5, 8.7], "range": [11.2, 9.3, 7.8], "range_without_RPBE": [4.6, 3.8, 3.2]}}, "in_rev-vdW-DF2": {"bonded": "Si to 2 Ni; H to 1 Ni (×2)", "bonds_to_the_slab_Å": {"Si5–Ni(s)": [2.36, 2.37], "H7–Ni(s)": [1.52], "H8–Ni(s)": [1.52]}, "own_bonds_Å": {"C1–H2": 1.1, "C1–H3": 1.1, "C1–H4": 1.1, "C1–Si5": 1.88, "Si5–H6": 1.5, "Si5–H7": 1.8, "Si5–H8": 1.8}, "bader_charge_e": 0.05, "bader_charges_e": {"C1": -0.7, "H2": 0.02, "H3": 0.01, "H4": 0.02, "Si5": 2.09, "H6": -0.65, "H7": -0.37, "H8": -0.37}, "work_function_eV": {"clean": 4.95, "with_it": 4.84}, "d_band_centre_of_the_bonded_atoms_when_clean_eV": -1.34, "largest_move_of_a_slab_atom_Å": 0.3, "wavenumbers_cm-1": "61 106 156 173 184 232 368 430 641 687 700 774 854 877 892 1234 1398 1402 1789 1799 2119 2935 3009 3023", "poses_and_their_eV_above_it_on_the_structures_mesh": [["Si to 2 Ni; H to 1 Ni (×2)", 0.0], ["Si to 2 Ni; H to 1 Ni (×2)", 0.04]], "structure_Å": "C1 0.00 0.00 2.67; H2 -0.70 0.57 3.31; H3 -0.60 -0.62 1.98; H4 0.60 -0.67 3.31; Si5 1.12 1.18 1.72; H6 1.91 2.01 2.69; H7 2.51 0.05 1.58; H8 -0.07 2.51 1.58; Ni(s) 2.46 0.16 0.06; Ni(s) 0.04 2.45 0.06"}, "run_times": ["a search for a fragment's poses with the learned potential PET-MAD (80 atoms): 400 s on 16 vCPUs (AMD EPYC).", "relaxations with a learned potential, and not DFT (80 atoms): 11 s on one shared H100.", "rev-vdW-DF2 relaxation of a slab, 4 runs (72 to 80 atoms): 23 to 92 s each on 16 vCPUs (AMD EPYC).", "rev-vdW-DF2 single point on a slab, with a search for lower electronic states, 3 runs (72 to 80 atoms): 17 to 380 s each on 16 vCPUs (AMD EPYC, Intel Xeon).", "r²SCAN+rVV10 single point on a slab, with a search for lower electronic states, 2 runs (72 to 80 atoms): 100 to 142 s each on 16 vCPUs (AMD EPYC).", "optB88-vdW single point on a slab, with a search for lower electronic states, 2 runs (72 to 80 atoms): 37 to 57 s each on 16 vCPUs (AMD EPYC).", "RPBE single point on a slab, with a search for lower electronic states, 2 runs (72 to 80 atoms): 30 to 40 s each on 16 vCPUs (AMD EPYC).", "rev-vdW-DF2 force constants of an adsorbate by finite differences in the DFT code, 2 runs (80 atoms): 395 to 412 s each on 16 vCPUs (AMD EPYC)."]}